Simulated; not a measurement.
{"material": "amorphous Ni₅₀Ta₃₀B₂₀", "nominal_atomic_percent": {"B": 20.0, "Ni": 50.0, "Ta": 30.0}, "how_its_cells_were_made": "The learned potential PET-MAD-S 1.6 cooled 6 melts of about 100 atoms (starting temperature 4100 to 4400 K) at 110 to 120 K/ps, with its pressure corrected to DFT's, to 45% of their starting temperature, and then to 300 K in a few ps. VASP, in r²SCAN at one k-point, without spin, then relaxed each glass's atoms and volume at 0 K. So fast a quench leaves more disorder than a real glass has, and the composition may really crystallise or unmix.", "cell": "Number 3 of 6. One cell's values scatter about the glass's.", "atoms_in_the_cell": {"B": 20, "Ni": 50, "Ta": 30}, "structure": {"method": "A learned potential's quench, relaxed in r²SCAN by VASP.", "cubic_cell_side_angstrom": 10.575, "positions_angstrom": {"B": [[7.77, 9.8, 5.05], [8.01, 6.27, 6.41], [2.35, 4.06, 8.86], [3.14, 8.19, 8.71], [5.31, 3.45, 1.32], [3.8, 4.63, 1.37], [4.36, 5.77, 6.15], [3.51, 0.53, 1.91], [1.8, 9.11, 5.17], [6.82, 0.39, 10.52], [9.33, 2.23, 7.06], [7.38, 3.28, 4.62], [6.48, 9.8, 1.2], [3.46, 9.55, 4.78], [10.52, 10.2, 2.67], [0.41, 0.83, 10.57], [9.32, 6.18, 5.22], [1.74, 8.19, 9.85], [1.1, 3.65, 3.31], [5.97, 6.91, 2.33]], "Ni": [[9.58, 2.53, 0.43], [0.93, 2.45, 9.43], [1.48, 7.05, 1.38], [1.33, 7.27, 8.11], [0.53, 4.88, 8.98], [4.49, 9.71, 7.91], [5.77, 8.01, 0.59], [0.67, 8.63, 3.49], [7.01, 8.98, 6.82], [10.03, 4.38, 2.37], [6.34, 4.72, 5.71], [4.71, 6.65, 4.38], [7.96, 9.25, 10.21], [2.28, 1.36, 0.6], [9.22, 9.41, 8.12], [0.2, 9.57, 9.71], [9.89, 8.68, 1.32], [3.95, 4.24, 5.04], [7.6, 8.2, 1.96], [8.98, 9.23, 3.58], [7.76, 6.9, 10.44], [4.26, 0.69, 4.07], [2.76, 7.9, 3.69], [4.67, 0.1, 10.53], [2.11, 0.04, 3.59], [8.7, 4.24, 6.34], [4.79, 1.53, 8.36], [8.27, 4.94, 4.09], [10.03, 6.02, 7.16], [5.66, 2.56, 4.35], [5.26, 8.85, 5.14], [8.89, 4.77, 0.1], [5.98, 6.82, 6.63], [8.52, 0.48, 6.53], [6.74, 0.13, 8.49], [2.57, 2.43, 7.73], [3.56, 8.44, 0.07], [3.98, 6.67, 1.78], [9.22, 3.41, 8.69], [0.37, 3.42, 6.98], [7.77, 1.26, 4.22], [0.3, 4.9, 4.86], [7.7, 5.81, 2.0], [0.99, 7.17, 5.46], [4.27, 2.27, 6.18], [0.92, 9.29, 6.97], [2.69, 0.25, 6.2], [6.67, 9.92, 3.37], [8.14, 7.41, 8.18], [0.43, 1.04, 7.3]], "Ta": [[5.51, 7.66, 8.83], [9.87, 6.76, 2.98], [4.68, 4.41, 7.98], [5.84, 0.39, 5.98], [5.78, 5.38, 0.2], [1.93, 2.48, 5.17], [5.73, 1.31, 1.99], [3.27, 2.78, 2.67], [10.23, 6.92, 10.08], [7.5, 5.12, 8.5], [2.99, 6.02, 9.88], [3.84, 2.95, 10.26], [1.71, 9.59, 1.25], [6.96, 2.59, 7.11], [8.53, 0.35, 1.62], [7.76, 3.27, 2.09], [9.36, 8.29, 6.03], [6.69, 2.62, 10.01], [4.52, 9.12, 2.48], [10.54, 0.18, 4.95], [1.39, 4.16, 0.77], [9.67, 2.79, 4.57], [5.57, 4.76, 3.15], [2.33, 0.04, 8.89], [0.44, 1.78, 2.29], [3.34, 7.84, 6.47], [2.41, 5.47, 3.44], [7.24, 7.34, 4.34], [2.1, 5.22, 6.75], [9.0, 0.98, 9.18]]}}, "density": {"method": "The volume that VASP's r²SCAN gave after the learned potential's quench.", "known_error": "Against 31 measured amorphous metals it was 3% high on average, and its root-mean-square error in a change was 9%.", "g_per_cm3": 12.0}, "resistivity": {"method": "Calculated by the Kubo–Greenwood formula, in r²SCAN without spin, by our plane-wave PAW DFT code, at 500 eV on a shifted 3×3×3 mesh. The formula's delta function is broadened to a half-width of 0.1 eV at 1/e of its height. The conductivity is averaged over the axes. The structure is VASP's relaxed one, with no thermal motion, so the temperature enters only by the Fermi function. Spin–orbit coupling, localisation beyond the cell, and a real sample's impurities, voids and surfaces are left out.", "known_error": "It narrowly missed our bar on 93 measured amorphous metals with under 40% of Mn, Fe and Co. It was about 10% low on average, and the root-mean-square error of the logarithm was 26% (32% among films), against 53% for one constant. By a split made afterwards, the 71 that are based on transition metals give 21% against 28%, with 83% of clearly different pairs in the right order, where our bar is 85%. All ten that measure over 300 µΩ cm came out at 0.4 to 0.7 of that. Only one of the 93 held nitrogen, and none was a boride or phosphide of an early transition metal.", "at_300_k_microohm_cm": 171.0, "at_other_broadenings_microohm_cm": {"0.05 eV": 181.0, "0.2 eV": 164.0, "0.4 eV": 166.0}, "notes_on_the_results": {"cautions": ["Among the checked alloys that were calculated at 100 to 200 µΩ cm, one constant did as well as this method (22%), so a small difference from another such alloy may not be real."]}}, "density_of_states": {"method": "Our sums over the same levels, in r²SCAN without spin, by our plane-wave PAW DFT code, each broadened by exp(−x²/s²) with s = 0.15 eV, and counting both spins.", "known_error": "It wasn't checked against measurements. A measured Sommerfeld coefficient is larger than the bare one, by the electrons' coupling to vibrations and spins.", "at_the_fermi_level_per_ev_and_atom": 0.64}, "run_times": ["r²SCAN ground state and Kubo–Greenwood sums in our DFT code (100 atoms): 205 s on 16 vCPUs (AMD EPYC)."]}